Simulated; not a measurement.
{"formula": "K5BiO5", "space_group": "C2", "property": "orbital make-up of the electronic states", "method": {"name": "r²SCAN, with Löwdin's projections of the states", "program": "our DFT code", "known_error": "In our tests on 61 crystals, our DFT code and VASP agreed within 0.05 eV on a centre and 1 point on a share nine times in ten, but another choice of orbitals often changes a share by 10 to 60% of itself, and typically moves a centre by 0.1 eV, or by 0.3 for an early metal's d and 0.7 for a metal's p."}, "notes": ["Our DFT code projects the states on free atoms' orbitals, made orthogonal by Löwdin's method, and our own script averages over energy, so counts and shares are approximate.", "A shell's centre is the mean energy of the middle 80% of its filled states, over all its element's atoms, and its marks are the means around their 10% and 90% points. Its count includes its share of the bonds, so a formally empty shell has one too.", "What a shell has below the lowest energy that is counted, as in the 2s bands of N, O and F, is left out, so its count can be short.", "Energies are from the valence-band top, and states are counted down to −12 eV, or −17 for K 3p and Bi 6s. A shell may have gaps between its marks, so its centre is a mean and needn't be a level. Weight in a distant band can pull a mark far out, and the centre too.", "The shares of the highest filled and the lowest empty state are means over any states that are degenerate with them. Those within 0.3 eV can differ, since a flatter band nearby can outweigh that state.", "These states are calculated without spin–orbit coupling, which would split Bi 6p.", "The remaining notes are on the crystal's structure and ground state.", "The gap in r²SCAN is typically 20 to 30% too narrow, by our tests."], "caution": "Some of these results are doubtful; see the notes after them.", "structure": {"cell": {"a": 11.813, "b": 5.454, "c": 7.198, "beta": 110.29}, "sites": [["K", "2a", 0, 0, 0], ["K", "4c", 0.1676, 0.5079, 0.3404], ["K", "4c", 0.195, 0.5141, 0.8088], ["Bi", "2b", 0, 0.0523, 0.5], ["O", "2b", 0, 0.4271, 0.5], ["O", "4c", 0.1301, 0.9933, 0.3653], ["O", "4c", 0.1391, 1.0018, 0.7824]], "relaxed_in": "r²SCAN", "starting_structure": "a calculated one from the Open Quantum Materials Database"}, "values": {"filled_shells": {"K 3p": {"electrons_per_atom": 6.0, "centre_eV": -12.6, "lower_mark_eV": -13.0, "upper_mark_eV": -12.2}, "Bi 6s": {"electrons_per_atom": 1.0, "centre_eV": -7.98, "lower_mark_eV": -8.1, "upper_mark_eV": -7.9}, "Bi 6p": {"electrons_per_atom": 1.2, "centre_eV": -2.9, "lower_mark_eV": -3.1, "upper_mark_eV": -2.4}, "O 2p": {"electrons_per_atom": 5.1, "centre_eV": -1.01, "lower_mark_eV": -2.9, "upper_mark_eV": -0.3}}, "shares_within_0.3_eV_of_the_valence_band_top_percent": {"O 2p": 97, "the rest": 3}, "shares_within_0.3_eV_of_the_conduction_band_bottom_percent": {"O 2p": 40, "Bi 6s": 9, "Bi 6p": 1, "the rest": 49}, "shares_of_the_highest_filled_state_percent": {"O 2p": 97, "the rest": 3}, "shares_of_the_lowest_empty_state_percent": {"O 2p": 34, "Bi 6s": 8, "Bi 6p": 1, "the rest": 57}}, "ground_state": {"method": "r²SCAN", "program": "our DFT code", "energy_above_hull_meV_per_atom": 41, "magnetic_order": "none"}, "notes_on_the_results": {"notes": ["The highest energy at which K 3p holds most of the states is −12.05 eV, and the next band begins 3.95 eV above that.", "The rest of the states lies in shells that aren't named, such as most elements' outer s, or in no orbital, as between the atoms. At the conduction-band bottom it is so large that the named shells are a poor description. Most metals' empty p shells aren't projected on, so their neighbours' counts and shares take in part of that weight.", "The remaining notes are on the crystal's structure and ground state.", "The crystal lies 41 meV per atom above another structure of this formula, one built by analogy with a form of Na₅NbO₅, in space group C2/c."]}, "run_times": {"this_property": ["Our DFT code, r²SCAN single point with density of states (11 atoms, 100 k-points, 1,152-point k-mesh for the density of states): 63 s on 16 vCPUs (Intel Xeon)."]}}